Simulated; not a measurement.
{"formula": "CaGaO(BO3)", "space_group": "Ccc2", "property": "spin–orbit splittings at the band edges", "method": {"name": "r²SCAN with spin–orbit coupling", "program": "dft", "known_error": "In our tests on 11 semiconductors with no atom heavier than tellurium, r²SCAN's split-off energies were typically 5% under the measured ones (in Carrier and Wei, arXiv:cond-mat/0403409), while its gaps are usually too narrow, and its spin splittings have had only one test against measurement (Sakano et al., arXiv:1205.3005)."}, "notes": ["The bands, and so the gap, were made self-consistent with spin–orbit coupling, with no atom moved.", "Coordinates of k are in the reciprocal axes of the conventional cell.", "The remaining notes are on the crystal's structure and ground state.", "The gap in r²SCAN is typically 20 to 30% too narrow, by our tests."], "structure": {"cell": {"a": 8.302, "b": 15.485, "c": 5.846}, "sites": [["Ca", "8d", 0.1421, 0.0909, 0], ["Ga", "8d", 0.0178, 0.2941, 0.2731], ["B", "8d", 0.24, 0.3917, 0.5401], ["O", "8d", 0.0368, 0.2288, 0.0182], ["O", "8d", 0.129, 0.0569, 0.5735], ["O", "8d", 0.1528, 0.3701, 0.7333], ["O", "8d", 0.1971, 0.3641, 0.3229]], "relaxed_in": "r²SCAN", "starting_structure": "a measured one from the Crystallography Open Database"}, "values": {"r²SCAN_gap_without_the_coupling_eV": 4.68, "r²SCAN_gap_with_the_coupling_eV": 4.68, "valence_top_at": "near k = (0.03, 0.19, 0.42)", "conduction_bottom_at": "Γ", "valence_spin_splitting_meV": 0, "conduction_spin_splitting_meV": 0, "conduction_spin_splitting_coefficient_α_eV_Å": "under 0.05"}, "ground_state": {"method": "r²SCAN", "program": "dft", "energy_above_hull_meV_per_atom": 10, "magnetic_order": "none"}, "notes_on_the_results": {"notes": ["Without the coupling, neither edge is a threefold level that lies clear of the other bands, so no split-off energy is given.", "Spins at the valence edge: the band's two branches lie within 1 meV of each other. The edge lies 0.121 Å⁻¹ from the zone-boundary point k = (0, 0, 0.5), where time reversal makes them meet, and 6.1 meV higher than the band there. That is more than the splitting, so the edge has been moved by something else, and no linear coefficient describes it.", "Spins at the conduction edge: the band's two branches lie within 1 meV of each other. Near Γ they have no splitting that is linear in k, or one with a coefficient under 0.05 eV Å."]}, "run_times": {"this_property": ["r²SCAN+SOC single point with band energies (28 atoms, 24 k-points, with a search for the band edges over many further k-points): 1.7 min on 16 vCPUs (AMD EPYC)."]}}